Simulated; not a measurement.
{"formula": "Ge", "space_group": "Fd-3m", "property": "point defect", "of": {"defect": "Hf on Ge's site"}, "method": {"name": "r²SCAN supercell at one k-point, searched from several starting structures in PBEsol, corrected for its size, and set against HSE06's band edges, with the energies of the states that are stable or nearly so from a larger supercell of 128 atoms", "program": "VASP 6.6.1, with our DFT code for the band edges and the permittivity, and pydefect 0.10.1 for the correction", "known_error": "Twenty-nine levels of Ti to Cu, nearly all in tetrahedral semiconductors, were 0.2 eV from measured ones on average, but both in gaps of over 3.5 eV were 0.8 too high; formation energies were 0.5 eV off for Schottky and Frenkel pairs, nearly all in halides, and a like calculation of neutral oxygen vacancies was 0.8 eV off; those tests had no larger supercell and no 4d or 5d guest. This method failed a later check on impurities in Ge, which was that check's only host with a gap under 1 eV. It missed 7 of 21 measured levels, and we allowed at most a fifth. With each missed one put at a band edge, it was off by 24% of the gap on average, and a guess of mid-gap by 23%. That leaves out 9 more, which it hadn't settled or hadn't been run for."}, "notes": ["Spin–orbit coupling is left out, though it is strong in the 5d shell of Hf, so any level or spin that involves that shell is less sure."], "caution": "Some of these results are doubtful; see the notes after them.", "structure": {"origin_choice": 2, "cell": {"a": 5.673}, "sites": [["Ge", "8a", 0.125, 0.125, 0.125]], "relaxed_in": "r²SCAN", "starting_structure": "a measured one from the Crystallography Open Database"}, "values": {"host_band_gap_eV": 0.77, "stable_charges": [0, -1], "further_charges_may_be_stable": true, "transition_levels": [{"charges": "0/-1", "above_valence_band_eV": 0.71, "below_conduction_band_eV": 0.05}], "formation_energy_with_fermi_level_at_valence_band_top_eV": {"+2": 3.86, "0": 3.49, "-1": 4.2, "-2": 5.14, "-3": 6.13, "-4": 7.35}, "formation_energy_with_fermi_level_in_mid_gap_eV": 3.49, "growth_for_these_energies": {"favours_the_defect": "most", "chemical_potentials_from_elements_at_0_K_eV": {"Hf": -1.44, "Ge": 0.0}, "in_equilibrium_with": ["elemental Ge", "solid HfGe₂ from the Materials Project"]}, "unpaired_electrons": {"0": 0, "-1": 1}}, "ground_state": {"method": "r²SCAN", "program": "our DFT code", "energy_above_hull_meV_per_atom": 0, "magnetic_order": "none"}, "notes_on_the_results": {"notes": ["Charges from +2 to −4 were calculated, in a supercell of 54 atoms whose images lie 12.0 Å apart. There, at one mean-value k-point, away from Γ, VASP relaxed 29 defect structures with PBEsol, and then, with r²SCAN, the best at each charge that the defect held. A relaxation stops, often at its first step in the second functional, once it is predicted to gain under 4 meV more in the first or 8 meV in the second, and that gain is counted. One that runs out of steps may have up to 50 meV left. The size correction (after Kumagai and Oba) uses a static permittivity of 17.5. Across a direct gap of only 0.37 eV that permittivity may be too large, and so the correction too small.", "Aligned by the mean electrostatic potential, HSE06's valence-band top lies 0.12 eV below r²SCAN's, and its conduction-band bottom 0.24 eV above r²SCAN's, whose gap is 0.41 eV with the supercell's settings. Unless it is said below, a deep level stays put while those edges move, so its depth changes by that edge's shift.", "With r²SCAN, VASP also relaxed the states that are stable or nearly so in a larger supercell, of 128 atoms whose images lie 16.0 Å apart, and corrected them likewise. That changed their energies by +0.21 eV at 0, +0.22 eV at −1 and +0.16 eV at −2. The results include those changes, while the structures and any other state's energy are the first cell's. Counting from the valence-band top, the first cell alone gave (0/−1) at 0.71 eV. A still larger cell might move the formation energy by up to as much again, either way.", "No positive state was found to be stable in the gap (though the crossing (+2/0) lies only 0.18 eV inside the valence band).", "At a charge of 0, it has 9 Ge at 2.63 to 3.09 Å, where Ge had 4 Ge at 2.46 Å (of which 1 Ge is now 4.02 Å away), and lies 2.1 Å off the site. At a charge of −1, with one unpaired electron and 51% of the atoms' spin on one Hf, it has 9 Ge at 2.63 to 3.03 Å, where Ge had 4 Ge at 2.46 Å (of which 1 Ge is now 4.19 Å away), and lies 2.2 Å off the site.", "At a charge of +2 it or the atoms near it can rearrange, but the best such structure that was found misses being stable by 0.37 eV where it comes nearest: it has 4 Ge at 2.61 to 2.73 Å, where Ge had 4 Ge at 2.46 Å, and lies 0.7 Å off the site.", "These energies put the crystal 1 meV per atom above its competing phases of other formulas, which is within the functional's error, so it is taken as level with them, which narrows the chemical potentials' range or fixes them.", "At a charge of −4 at least one starting structure didn't settle, or rearranged the whole cell, and is left out. Where Hf has a partly filled d or f shell, its levels are less sure, since r²SCAN misplaces such a shell.", "At a charge of −2, −3 and −4, where it isn't stable, the last carriers may be the band's own, which only so small a cell holds near the defect. The level (0/−1) lies inside r²SCAN's own conduction band, and would leave the gap if it moved with that edge to HSE06's. The level (0/−1) lies so near the conduction-band bottom that the charge −1 may not be stable. At a charge of 0 and −1 it has moved so far that it is really an interstitial beside a vacancy. Only the nearest neighbours are listed, so longer bonds may be left out.", "The functionals r²SCAN, HSE06 and DD-RSH-CAM disagree on whether this defect can turn negative (an acceptor level): in r²SCAN it is stable at a charge of 0 and −1; in HSE06 and DD-RSH-CAM at 0. A level counts here however deep it is, and needn't dope the crystal. Further charges may be stable in each. No level has a value in two of them. These results aren't independent: each hybrid starts from r²SCAN's structures and spins and tries no other charge, and r²SCAN takes HSE06's band edges.", "Across a series of dopants on Ge's site in this crystal, r²SCAN, HSE06 and DD-RSH-CAM mostly agree on the trend of the levels that all three give as values. Among 17 dopants, 51 pairs of those levels have the same charges and lie at least 5% of the gap apart in some functional, and all three put 48 of these pairs in the same order. That leaves out any level that one of them doesn't settle, on which they may agree less. On whether a dopant can turn positive, negative, both or neither anywhere in the gap, they agree for 21 of the 24 whose stable charges all three give.", "The remaining notes are on the crystal's structure and ground state.", "In r²SCAN, a gap as narrow as this crystal's is often half the real one, or less."]}, "run_times": {"this_property": ["Our DFT code, r²SCAN single point (2 atoms, 6×6×6 k-mesh): 4 s on 4 vCPUs (Intel Xeon).", "Our DFT code, HSE06 single point with band energies (2 atoms, 7×7×7 k-mesh, bands at 3 k-points): 10 s on 16 vCPUs (AMD EPYC).", "Our DFT code, r²SCAN single point with band energies (2 atoms, 7×7×7 k-mesh, bands at 4 k-points): 5 s on 4 vCPUs (Intel Xeon).", "Our DFT code, r²SCAN DFPT Γ-point phonons, permittivity and Born charges with their ground state (2 atoms, 9×9×9 k-mesh, further k-points of its own for the field's response): 20 s on 4 vCPUs (Intel Xeon).", "pydefect, finite-size charge corrections, 32 runs: 2 s each on 4 vCPUs (AMD EPYC), summing to 64 s.", "Its runs, timed or not, include those on the perfect crystal, and any on an element, but not those behind its hull of competing phases."]}}